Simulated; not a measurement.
{"formula": "MgZn2Al", "space_group": "Cmcm", "property": "electric field gradients and quadrupole couplings", "method": {"name": "r²SCAN", "program": "dft", "known_error": "In our tests on 74 crystals, 83 quadrupole couplings of various elements lay typically 10% from the measured ones, and within 25% four times in five, though small ones can be far off."}, "notes": ["The gradients are for atoms at rest. Vzz is the tensor's principal value of largest size. A coupling is the size of eQVzz/h, for the isotope's tabulated quadrupole moment Q (Stone, IAEA, INDC(NDS)-0833, 2021)."], "caution": "Some of these results are doubtful; see the notes after them.", "structure": {"cell": {"a": 4.146, "b": 9.8, "c": 6.715}, "sites": [["Mg", "4c", 0, 0.0731, 0.25], ["Zn", "8f", 0, 0.3764, 0.0587], ["Al", "4c", 0, 0.7819, 0.25]], "relaxed_in": "r²SCAN", "starting_structure": "a calculated one from the Alexandria database"}, "values": {"sites": {"Mg": {"Vzz_1e21_V_per_m2": 0.54, "asymmetry": 0.57, "isotope": "25Mg", "quadrupole_coupling_size_MHz": 2.58, "highest_NQR_line_MHz": 0.733}, "Zn": {"Vzz_1e21_V_per_m2": -3.18, "asymmetry": 0.06, "isotope": "67Zn", "quadrupole_coupling_size_MHz": 9.38, "highest_NQR_line_MHz": 2.81}, "Al": {"Vzz_1e21_V_per_m2": 0.74, "asymmetry": 0.67, "Vzz_axis": "along c", "isotope": "27Al", "quadrupole_coupling_size_MHz": 2.62, "highest_NQR_line_MHz": 0.732}}}, "ground_state": {"method": "r²SCAN", "program": "dft", "energy_above_hull_meV_per_atom": 99, "magnetic_order": "none"}, "notes_on_the_results": {"notes": ["By Löwdin's projections, Al's p orbital along the axis of Vzz holds 1.15 electrons, and the two across it 1.21 each on average. These counts move charge from anions to cations, so they compare only between sites with like neighbours, and to about 0.03 electron. In our tests an imbalance of under 0.2 electron followed the gradient poorly.", "At Mg and Zn, a coarser mesh of k-points may change the gradient by up to a quarter, or by 0.04 × 10²¹ V/m² where it is small."]}, "run_times": {"this_property": ["r²SCAN single point with electric field gradients, 2 runs (8 atoms): 10 s (1,350 k-points) and 17 s (2,880 k-points) on 16 vCPUs (Intel Xeon).", "r²SCAN single point (8 atoms, 750 k-points): 40 s on 4 vCPUs (Intel Xeon).", "Together these used 9.9 vCPU-minutes."]}}